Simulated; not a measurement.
{"formula": "Ba2LaMoO6", "space_group": "P2_1/c", "property": "lattice thermal conductivity", "of": {"temperature_K": 300}, "method": {"name": "the phonons' Boltzmann equation with three-phonon, four-phonon and isotope scattering but none by spins, and wave-like tunnelling between branches, on forces from r²SCAN+U", "program": "The DFT code, phono3py 4.13 and FourPhonon 1.3, with our own scripts for the force constants", "known_error": "Our test against measurement left out runs that failed such a check."}, "notes": ["The crystal is taken as perfectly ordered, and any mixing of its elements on one kind of site, as in a solid solution, would usually lower the conductivity, and greatly if their masses differ widely.", "The forces are those of the ferromagnetic state that was calculated, at 0 K. Heat that the spins carry is left out, and so is their scattering of phonons. That scattering would lower the lattice's part, above all where the spins are disordered. In our test at 300 K, MnF₂, MnO and MnTe, and NiO and Fe₂O₃ with a U, came out at 0.7 to 1.4 times their measured conductivities, but Cr₂O₃ at 3.4 times.", "An element's sites are numbered in the order in which the structure lists them.", "Wavevectors q are in the reciprocal axes of the conventional cell.", "The remaining notes are on the crystal's structure and ground state.", "The gap in r²SCAN+U may be too narrow, but a U on Mo or W can also open a gap in a crystal that is really a metal.", "r²SCAN+U can choose the wrong magnetic order, or give one to a crystal that really has none.", "A U can give moments to a compound with one d electron that really has none, as it does the metal SrVO₃, and VO₂, whose ions really pair."], "caution": "Some of these results are doubtful; see the notes after them.", "values": {"conductivity_W_per_m_K": null}, "structure": {"cell": {"a": 6.107, "b": 6.054, "c": 10.586, "beta": 125.17}, "sites": [["Ba", "4e", 0.2518, 0.0155, 0.7494], ["La", "2a", 0, 0, 0], ["Mo", "2d", 0.5, 0, 0.5], ["O", "4e", 0.2113, 0.0076, 0.2703], ["O", "4e", 0.2775, 0.7065, 0.032], ["O", "4e", 0.3361, 0.246, 0.5307]], "relaxed_in": "r²SCAN+U (U = 2.7 eV on Mo)", "starting_structure": "a calculated one from the Alexandria database"}, "ground_state": {"method": "r²SCAN+U", "program": "dft", "energy_above_hull_meV_per_atom": 19, "magnetic_order": "ferromagnetic"}, "notes_on_the_results": {"notes": ["Those differ slightly, which adds to the error of any difference between the runs, and can by itself fail a check.", "The conductivity isn't settled, since the fitted force constants miss the cubic forces by 32.7%, where the limit is 25%. That is a failure of the fit, which in a magnet or a metal can come of the electrons changing their state as the atoms move.", "The solution itself came to 1.08 W/(m K), as a mean over directions. That and the figures below may be far off, and count as no values. The force constants were fitted to the forces in 68 randomly displaced supercells, with Born charges found by perturbation theory with PBEsol+U, on the crystal as relaxed in that, with a U of 4.38 eV on Mo.", "By direction, the solution came to 1.08 W/(m K) along a, 1.10 along b and 1.11 along c, and its principal values are 1.04, 1.10 and 1.11. The lowest lies 13° from the normal to b and c.", "The heat capacity is 2.22 MJ/(m³ K). In displacements as large as classical thermal motion's, the cubic forces are 17% of the harmonic ones. The strongest bonds set that figure, which says little of a loosely held atom. Over all the modes, most of which carry little heat, the phonons' widths are on average 7.7% of their frequencies. Four-phonon collisions make 20% of the scattering of those that carry the heat.", "Half of the heat is carried by phonons below 77 cm⁻¹, and nine tenths below 353, in a spectrum that reaches 759. Half is carried by free paths of over 1.3 nm, in modes that hold 5.7% of the heat capacity. Half is carried by phonons that are faster than 1.8 km/s, and half by those that live longer than 1.1 ps. These medians follow whichever modes still carry the heat, so more scattering can raise them.", "By frequency, in steps of 50 cm⁻¹ from zero, the shares of the heat are 38, 18, 21, 6, 3, 1, 3, 4, 1 and 2%, with 3% above 500. By branch, counted from the lowest at each wavevector, the first 6 carry 12, 16, 13, 1, 2 and 2%, and the other 54 together 53%.", "These are the 8 modes with the largest shares of the heat on this mesh of 405 wavevectors, each with its number of equivalent wavevectors, its frequency, speed and lifetime, and their joint share: branch 3 at q = (1/9, 0, −1/5), ×2, 39 cm⁻¹, 5.3 km/s, 6.4 ps, 3.9%; branch 3 at q = (0, 1/9, 0), ×2, 32 cm⁻¹, 5.0 km/s, 6.0 ps, 2.9%; branch 2 at q = (1/9, 1/9, 0), ×4, 26 cm⁻¹, 2.7 km/s, 7.5 ps, 1.9%; branch 2 at q = (0, 0, 1/5), ×2, 19 cm⁻¹, 2.6 km/s, 11 ps, 1.8%; branch 3 at q = (1/9, 0, 0), ×2, 38 cm⁻¹, 4.6 km/s, 3.2 ps, 1.6%; branch 2 at q = (1/9, 1/9, −1/5), ×4, 26 cm⁻¹, 2.7 km/s, 4.8 ps, 1.2%; branch 3 at q = (0, 0, 1/5), ×2, 41 cm⁻¹, 4.5 km/s, 2.1 ps, 0.9%; branch 2 at q = (0, 1/9, 1/5), ×4, 28 cm⁻¹, 2.6 km/s, 3.6 ps, 0.9%. The modes nearest Γ also stand for the longer waves that the mesh misses, so their shares, and those of the lowest frequencies, depend on the mesh. The four-phonon rates are sampled at random, so the lifetime and share of a mode that is scattered mostly that way can be far off.", "It would be 14% higher without four-phonon scattering, the same with one isotope of each element, and the same by relaxation times, which treat every collision as resisting the flow. Tunnelling between modes gives 49% of it, or 0.54 W/(m K), which is left out of the shares of the heat above. Our own correction for the longest sound waves, which phono3py's mesh samples poorly, gives 5% of the conductivity. In grains of 100 nm, whose walls scatter every phonon, it is 1.05 W/(m K), or 97% as much. That includes 0.54 W/(m K) of tunnelling, which was calculated again with the walls' scattering added to the modes' widths. Of the heat in those grains, tunnelling aside, half is carried below 82 cm⁻¹ and nine tenths below 364, and the lowest three branches carry 39%. Tunnelling isn't calculated again for the mean values without four-phonon scattering and with one isotope of each element, but is held at 0.54 W/(m K).", "By the fitted force constants, the lowest optical mode at Γ is 57 cm⁻¹, moving the atoms mostly along b, with 73% of its kinetic energy on Ba and 27% on O (13% on O2 and 12% on O3); and the lowest mode of the waves that double the cell, at q = (0, 0, 1/2), is 37 cm⁻¹, moving the atoms mostly along b, with 60% of its kinetic energy on Ba, 17% on La and 16% on O. Under 40 cm⁻¹ the fit can be off by tens of cm⁻¹, and can hide a weak instability. A mode can be low because its atoms are heavy, so these shares needn't show which atom is held most loosely.", "At 300 K its phonons are strongly damped. Heat then also shifts their frequencies, which is left out, and can change the value by a third or more.", "A separate calculation of its harmonic spectrum, by frozen waves, found no imaginary mode at its own wavevectors."]}, "run_times": {"this_property": ["Drawing of randomly displaced supercells: 2 s on 4 vCPUs (AMD EPYC).", "r²SCAN+U single point, 72 runs (spin-polarised): from 36 s (60 atoms, 2×2×2 k-mesh) to 7.7 min (100 atoms, 12 k-points) on 16 vCPUs, summing to 2.2 h.", "r²SCAN+U single point, with its SCF unconverged (100 atoms, 4 k-points, spin-polarised): 11 min on 16 vCPUs (AMD EPYC).", "r²SCAN+U single point, 2 runs (100 atoms, spin-polarised): 7.8 min (6 k-points) and 24 min (4 k-points) on 32 vCPUs.", "PBEsol+U single point, 4 runs (20 atoms, spin-polarised): from 12 s (18 k-points, light settings) to 24 s (36 k-points) on 4 vCPUs (AMD EPYC), summing to 67 s.", "PBEsol+U single point, 2 runs (20 atoms, spin-polarised): 16 s (108 k-points) and 24 s (144 k-points) on 16 vCPUs (AMD EPYC).", "PBEsol+U search for the lowest filling of the orbitals, 2 runs (20 atoms, 8 k-points, spin-polarised, light settings): 13 s to 3.2 min each on 4 vCPUs (AMD EPYC).", "PBEsol+U relaxation (20 atoms, 75 k-points, spin-polarised, 8 steps): 31 s on 16 vCPUs (AMD EPYC).", "PBEsol+U single point with band energies, 2 runs (20 atoms, 108 k-points, spin-polarised): 21 s (bands at 20 k-points) and 30 s (bands at 149 k-points) on 16 vCPUs (AMD EPYC).", "PBEsol+U DFPT permittivity and Born charges with their ground state (20 atoms, 72 k-points, further k-points of its own for the field's response, spin-polarised): 1.8 min on 16 vCPUs (AMD EPYC).", "phono3py and FourPhonon, phonon Boltzmann transport with three-phonon scattering and randomly sampled four-phonon processes, after a fit of force constants to given forces (20 atoms, 405 three-phonon q-points): 8.0 min on 16 vCPUs (AMD EPYC).", "Together these used 59 vCPU-hours."]}}